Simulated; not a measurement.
{"formula": "Eu2Tc2O7", "space_group": "Fd-3m", "property": "orbital make-up of the electronic states", "method": {"name": "r²SCAN, with Löwdin's projections of the states", "program": "our DFT code", "known_error": "In our tests on 61 crystals, our DFT code and VASP agreed within 0.05 eV on a centre and 1 point on a share nine times in ten, but another choice of orbitals often changes a share by 10 to 60% of itself, and typically moves a centre by 0.1 eV, or by 0.3 for an early metal's d and 0.7 for a metal's p."}, "notes": ["Our DFT code projects the states on free atoms' orbitals, made orthogonal by Löwdin's method, and our own script averages over energy, so counts and shares are approximate.", "A shell's centre is the mean energy of the middle 80% of its filled states, over all its element's atoms, and its marks are the means around their 10% and 90% points. Its count includes its share of the bonds, so a formally empty shell has one too.", "What a shell has below the lowest energy that is counted, as in the 2s bands of N, O and F, is left out, so its count can be short.", "Energies are from the Fermi level, and states are counted down to −12 eV. A shell may have gaps between its marks, so its centre is a mean and needn't be a level. Weight in a distant band can pull a mark far out, and the centre too.", "Densities of states are of both spins, and are converged to about 5%, except beside narrow peaks and in dips. Those at the Fermi level are averaged over about 0.1 eV, so beside a steep edge they take in its tail.", "The rest of the states lies in shells that aren't named, such as most elements' outer s, or in no orbital, as between the atoms. Most metals' empty p shells aren't projected on, so their neighbours' counts and shares take in part of that weight.", "The d shell of Eu is wide enough to take in part of the neighbours' states, so its weight in the filled states and at the Fermi level can be too high.", "These states are calculated without spin–orbit coupling, which would split Eu 4f.", "The remaining notes are on the crystal's structure and ground state.", "r²SCAN can make the volume of a compound of divalent Eu 5% too small. It also binds trivalent Eu too weakly, by about 0.6 eV for each Eu atom beyond its usual error, in our test against measurement.", "r²SCAN can give a metal moments that are too large, or that the real one lacks, and can choose the wrong order."], "caution": "The crystal's structure or ground state is in some doubt; see the notes after the results.", "structure": {"origin_choice": 2, "cell": {"a": 10.36}, "sites": [["Eu", "16c", 0, 0, 0], ["Tc", "16d", 0.5, 0.5, 0.5], ["O", "8a", 0.125, 0.125, 0.125], ["O", "48f", 0.4226, 0.125, 0.125]], "relaxed_in": "r²SCAN", "starting_structure": "a guess, made by putting other elements into another crystal's structure, and relaxing or resizing it with learned potentials"}, "values": {"filled_shells": {"Eu 5d": {"electrons_per_atom": 1.0, "centre_eV": -4.38, "lower_mark_eV": -6.3, "upper_mark_eV": -2.2}, "Eu 4f": {"electrons_per_atom": 6.4, "centre_eV": -1.13, "lower_mark_eV": -1.9, "upper_mark_eV": -0.6}, "Tc 4d": {"electrons_per_atom": 4.7, "centre_eV": -3.86, "lower_mark_eV": -6.8, "upper_mark_eV": -0.5}, "O 2p": {"electrons_per_atom": 4.9, "centre_eV": -4.11, "lower_mark_eV": -6.4, "upper_mark_eV": -2.2}}, "states_at_the_fermi_level_per_eV_per_atom": 0.79, "mean_states_per_eV_per_atom_in_ranges_from_the_fermi_level": {"−1.5 to 0 eV": 0.97, "−0.3 to 0 eV": 0.34, "0 to 0.3 eV": 0.59, "0 to 1.5 eV": 0.22}, "shares_at_the_fermi_level_percent": {"Eu 4f": 77, "O 2p": 12, "Tc 4d": 8, "Eu 5d": 1, "the rest": 2}, "states_at_the_fermi_level_per_eV_per_atom_of_its_element": {"Eu 5d": 0.048, "Eu 4f": 3.34, "Tc 4d": 0.37, "O 2p": 0.15}}, "ground_state": {"method": "r²SCAN", "program": "our DFT code", "energy_above_hull_meV_per_atom": 0, "magnetic_order": "ferrimagnetic", "kind_of_order_is_decided_in_this_method": false}, "notes_on_the_results": {"notes": ["Within 1.5 eV of the Fermi level the density of states, per eV and atom and averaged over about 0.1 eV, is highest (1.73) at −0.85 eV. It stays above half of that from −1.63 to −0.58 eV, which reaches beyond those 1.5 eV. Unaveraged, it is under 0.002, as in a gap or a very light band, from about +0.37 to +0.87 eV.", "The remaining notes are on the crystal's structure and ground state.", "Its Eu has a moment of about 6 μB, which marks it as trivalent, or nearly so. The real trivalent ion has no moment in its ground state, since its orbital moment, which is left out here, cancels its spin. r²SCAN also puts its one empty majority-spin 4f level at or just above the Fermi level, which closes any real gap or makes it far too narrow.", "The magnetic order is undecided, since the lowest states are too close to rank with confidence.", "In its magnetic order, a distortion strains the crystal by up to 0.4% and shifts atoms by up to 0.01 Å, which is averaged out in the structure that is given.", "r²SCAN puts europium's filled 4f states too high, which often closes a gap, and then makes its magnetic order unreliable. In that functional the crystal's electrons nearly fill whole bands, so the real one may well be a semiconductor."]}, "run_times": {"this_property": ["Our DFT code, r²SCAN single point with density of states (22 atoms, 6×6×6 k-mesh, 11×11×11 k-mesh for the density of states, spin-polarised): 3.5 min on 16 vCPUs (Intel Xeon)."]}}